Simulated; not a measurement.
{"formula": "Nb2Si", "space_group": "I4/mcm", "property": "orbital make-up of the electronic states", "method": {"name": "r²SCAN, with Löwdin's projections of the states", "program": "our DFT code", "known_error": "In our tests on 61 crystals, our DFT code and VASP agreed within 0.05 eV on a centre and 1 point on a share nine times in ten, but another choice of orbitals often changes a share by 10 to 60% of itself, and typically moves a centre by 0.1 eV, or by 0.3 for an early metal's d and 0.7 for a metal's p."}, "notes": ["Our DFT code projects the states on free atoms' orbitals, made orthogonal by Löwdin's method, and our own script averages over energy, so counts and shares are approximate.", "A shell's centre is the mean energy of the middle 80% of its filled states, over all its element's atoms, and its marks are the means around their 10% and 90% points. Its count includes its share of the bonds, so a formally empty shell has one too.", "Energies are from the Fermi level, and states are counted down to −17 eV. A shell may have gaps between its marks, so its centre is a mean and needn't be a level. Weight in a distant band can pull a mark far out, and the centre too.", "Densities of states are of both spins, and are converged to about 5%, except beside narrow peaks and in dips. Those at the Fermi level are averaged over about 0.1 eV, so beside a steep edge they take in its tail.", "The rest of the states lies in shells that aren't named, such as most elements' outer s, or in no orbital, as between the atoms. Most metals' empty p shells aren't projected on, so their neighbours' counts and shares take in part of that weight."], "structure": {"cell": {"a": 6.186, "c": 5.11}, "sites": [["Nb", "8h", 0.1637, 0.6637, 0], ["Si", "4a", 0, 0, 0.25]], "relaxed_in": "r²SCAN", "starting_structure": "a calculated one, made by putting other elements into a structure from the Materials Project or the Crystallography Open Database and relaxing it with the learned potential PET-OMat"}, "values": {"filled_shells": {"Nb 4d": {"electrons_per_atom": 4.3, "centre_eV": -2.32, "lower_mark_eV": -5.3, "upper_mark_eV": -0.6}, "Si 3p": {"electrons_per_atom": 2.8, "centre_eV": -3.94, "lower_mark_eV": -7.2, "upper_mark_eV": -2.0}}, "states_at_the_fermi_level_per_eV_per_atom": 0.6, "mean_states_per_eV_per_atom_in_ranges_from_the_fermi_level": {"−1.5 to 0 eV": 0.57, "−0.3 to 0 eV": 0.6, "0 to 0.3 eV": 0.72, "0 to 1.5 eV": 0.66}, "shares_at_the_fermi_level_percent": {"Nb 4d": 87, "Si 3p": 3, "the rest": 10}, "states_at_the_fermi_level_per_eV_per_atom_of_its_element": {"Nb 4d": 0.78, "Si 3p": 0.056}}, "ground_state": {"method": "r²SCAN", "program": "our DFT code", "energy_above_hull_meV_per_atom": 25, "magnetic_order": "none"}, "notes_on_the_results": {"notes": ["Within 1.5 eV of the Fermi level the density of states, per eV and atom and averaged over about 0.1 eV, is highest (0.86) at +0.30 eV. Within 1.5 eV of the Fermi level it is lowest (0.41) at −0.80 eV."]}, "run_times": {"this_property": ["Our DFT code, r²SCAN single point with density of states (6 atoms, 9×9×9 k-mesh, 17×17×17 k-mesh for the density of states): 10 s on 16 vCPUs (AMD EPYC)."]}}